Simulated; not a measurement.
{"formula": "CrAu8", "space_group": "I4/mmm", "property": "magnetic moments under pressure", "method": {"name": "r²SCAN, from cells of slightly less and more volume with the shape and atoms relaxed, at 0 K", "program": "dft", "known_error": "In our tests of r²SCAN on three strongly magnetic metals, the net moment's fall with pressure was within 12% of the measured one in two of them, but three times too small in YFe₂, and in 29 crystals whose d ln m/d ln V was 1 or more, another meta-GGA found no magnetic order in half, and typically differed by a factor of two in the rest."}, "notes": ["The values leave out spin–orbit coupling.", "The remaining notes are on the crystal's structure and ground state.", "r²SCAN puts the magnetic metals Cr, Fe and Co too low in energy beside many of their compounds, so one that has been made can seem unstable, most of all where that element is among its competing phases.", "r²SCAN can give a metal moments that are too large, or that the real one lacks, and can choose the wrong order."], "structure": {"cell": {"a": 8.729, "c": 4.094}, "sites": [["Cr", "2a", 0, 0, 0], ["Au", "8h", 0.3366, 0.3366, 0], ["Au", "8i", 0.3305, 0, 0]], "relaxed_in": "r²SCAN", "starting_structure": "a calculated one from the Alexandria database"}, "values": {"log_moment_slope_with_log_volume": 0.12, "hydrostatic_bulk_modulus_GPa": 147}, "ground_state": {"method": "r²SCAN", "program": "dft", "energy_above_hull_meV_per_atom": 8, "magnetic_order": "ferromagnetic"}, "notes_on_the_results": {"notes": ["With 2% less and more volume (steps of 0.02 in ln V), and the shape and atoms relaxed, in the same magnetic order, the pressure changes by +3.12 and −2.78 GPa, which is a bulk modulus of 147 GPa. Each 1% of volume changes a by 0.34% and c by 0.32%.", "The integral of the spin density's size, which is 0.53 μB per atom, changes by −0.26% when squeezed and by +0.22% when stretched, so d ln m/d ln V is 0.12. The net moment changes by −0.013 and +0.010 μB per formula unit."]}, "run_times": {"this_property": ["r²SCAN relaxation in a fixed cell, 7 runs (9 atoms, 648 k-points, spin-polarised): from 10 s (2 steps) to 36 s (3 steps) on 16 vCPUs, summing to 2.7 min."]}}